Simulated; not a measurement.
{"formula": "Sc2S3", "space_group": "Pnma", "property": "refractive index and optical absorption", "method": {"name": "r²SCAN by independent particles, moved to HSE06's gap, without excitons, local fields, phonons or spin–orbit coupling", "program": "dft", "known_error": "In our tests on 54 crystals with direct gaps over 1.2 eV, it missed the refractive index measured below the gap by 3% on average, while Abbe numbers were about a quarter too high, and absorption near the edge was often only half the measured."}, "notes": ["The onsets share the error of HSE06's gap. In our tests on 150 semiconductors to which it gave 1 to 4 eV, HSE06 missed the measured gap by 0.3 eV on average, and was up to about 1 eV too narrow in ionic ones.", "Coordinates of k are in the reciprocal axes of the conventional cell.", "The remaining notes are on the crystal's structure and ground state.", "The gap in r²SCAN is typically 20 to 30% too narrow, by our tests."], "caution": "The crystal's structure or ground state is in some doubt; see the notes after the results.", "structure": {"cell": {"a": 6.731, "b": 9.556, "c": 6.188}, "sites": [["Sc", "4a", 0, 0, 0], ["Sc", "4c", 0.102, 0.25, 0.4535], ["S", "4c", 0.4383, 0.25, 0.6613], ["S", "8d", 0.182, 0.5839, 0.6751]], "relaxed_in": "r²SCAN", "starting_structure": "a calculated one from the Materials Project"}, "values": {"refractive_index_at_long_wavelengths": 2.76, "electronic_permittivity": 7.59, "refractive_index_at_589_nm": 3.03, "refractive_index_at_589_nm_by_polarisation": {"along a": 3.13, "along b": 2.99, "along c": 2.98}, "birefringence_at_long_wavelengths": 0.106, "birefringence_at_589_nm": 0.145, "abbe_number": null, "onset_of_direct_absorption_at_1_per_μm_eV": 2.71, "onset_above_band_gap_eV": 0.35, "onset_of_direct_absorption_at_10_per_μm_eV": 3.1, "direct_absorption_at_589_nm_per_μm": 0, "efficiency_of_an_ideal_solar_cell_0.5_μm_thick_by_direct_absorption_percent": 7.7}, "ground_state": {"method": "r²SCAN", "program": "dft", "energy_above_hull_meV_per_atom": 93, "magnetic_order": "none"}, "notes_on_the_results": {"notes": ["Every transition is moved up by 0.69 eV, which makes the least direct gap 2.63 eV, as in HSE06. The band gap in HSE06 is 2.36 eV, and without phonons nothing is absorbed between the two.", "The transition across r²SCAN's least direct gap, at a point near k = (0.17, 0, 0), is weak: its Kane energy 2|p|²/m is 0.23 eV, as a mean over polarisations (0.00 along a, 0.70 along b and 0.00 along c). The first transition at that point whose mean Kane energy is 1 eV or more lies 1.12 eV higher.", "Some polarisation reaches 1 per μm at 2.64 eV, and at 2.78 eV all of them do, a spread of 0.14 eV. By axis, it is first reached at 2.78 eV along a, 2.64 eV along b and 2.78 eV along c.", "Up to 10 eV, the mean ε₂, smoothed by 0.1 eV, has a peak of 12 at 4.4 eV.", "The mean index rises by 0.3037 from 656 to 486 nm, for an Abbe number of 6.7, which doesn't count, since the crystal absorbs at or near those wavelengths.", "Sunlight (AM1.5G) offers 8.0 mA/cm² above the band gap of 2.36 eV, of which a film 500 nm thick on a mirror, with no reflection at its front, absorbs 4.1 by direct transitions. With only the radiative loss of a perfect absorber with that gap, a film's efficiency would be 7.7%.", "The remaining notes are on the crystal's structure and ground state.", "The crystal lies 93 meV per atom above another structure of this formula, one from the Materials Project in space group Fddd."]}, "run_times": {"this_property": ["HSE06 single point with band energies (20 atoms, 24 k-points, bands at 6 k-points): 18 s on 16 vCPUs (AMD EPYC).", "r²SCAN single point with independent-particle optics (20 atoms, 54 k-points, 197 bands, k·p interpolation between the k-points): 1.9 min on 4 vCPUs (Intel Xeon).", "r²SCAN single point with independent-particle optics (20 atoms, 54 k-points, 1 k-point for the optics, 72 empty bands): 34 s on 4 vCPUs (Intel Xeon).", "Together these used 15 vCPU-minutes."]}}